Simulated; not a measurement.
{"formula": "CuNi(SO4)2", "space_group": "P2_1/c", "property": "magnetic ordering temperature, exchange couplings and magnons", "method": {"name": "r²SCAN+U (U = 3 eV on Cu and 2.4 eV on Ni) fit to collinear orders' energies, with a classical Monte Carlo", "program": "The DFT code and UppASD 6.0.2", "known_error": "On oxides and fluorides with a U it was mostly too low, and came within a quarter of the measured ordering temperature for 7 of 9 in our first test but only 1 of 11 in a second, where it gave 0.1 to 2 times the measured one, and it was far too high for a ferromagnetic iodide."}, "notes": ["The couplings are from the energies of collinear orders, with the relaxed crystal held. 20 runs were made, in cells of up to 48 atoms. The k-meshes have 24 to 36 points.", "The magnons are from linear spin-wave theory without anisotropy.", "Without a U, this fit gave KCuF₃ five times its measured temperature, so with spins on Cu its temperatures may be far too high.", "The Curie–Weiss temperature is much rougher than an ordering temperature, and can have the wrong sign where couplings compete.", "A coupling's neighbours are the number of such pairs that an atom of its first site has, on average.", "With a U the couplings and magnons may still be too strong. Classical spins order too low, which can hide that in the temperature.", "The remaining notes are on the crystal's structure and ground state.", "In our tests on ten oxides and oxychlorides of divalent Cu, the gap in r²SCAN with a U missed measured ones by 0.4 eV on average, and was from 1.0 too narrow to 0.4 too wide.", "r²SCAN+U can choose the wrong magnetic order, or give one to a crystal that really has none.", "Where Cu is beyond divalent, the gap and the moments can be false: r²SCAN with a U gave both to LaCuO₃, whose films are paramagnetic metals (Wang et al., arXiv:2504.07369, 2025)."], "caution": "Some of these results are doubtful; see the notes after them.", "values": {"neel_temperature_K": 32, "mean_field_temperature_K": 41, "curie_weiss_temperature_K": -35, "model_keeps_the_order": true, "magnon_bandwidth_meV": 23, "fastest_magnon_speed_km_per_s": 7.1, "slowest_magnon_speed_km_per_s": 4.0, "mean_spins_with_what_they_induce_μB": {"Cu": 1.0, "Ni": 2.0}, "chief_couplings": [{"pair": "Cu–Ni", "distance_Å": 3.34, "neighbours": 2, "spins": "opposed", "J_meV": -1.03}, {"pair": "Cu–Ni", "distance_Å": 4.86, "neighbours": 2, "spins": "parallel", "J_meV": -0.08}, {"pair": "Cu–Ni", "distance_Å": 4.86, "neighbours": 2, "spins": "parallel", "J_meV": -0.06}, {"pair": "Cu–Ni", "distance_Å": 5.61, "neighbours": 2, "spins": "opposed", "J_meV": -1.94}, {"pair": "Ni–Ni", "distance_Å": 4.82, "neighbours": 2, "spins": "parallel", "J_meV": 0.04}, {"pair": "Ni–Ni", "distance_Å": 5.77, "neighbours": 4, "spins": "opposed", "J_meV": 0.09}, {"pair": "Ni–Ni", "distance_Å": 6.01, "neighbours": 4, "spins": "opposed", "J_meV": -1.0}, {"pair": "Cu–Cu", "distance_Å": 5.77, "neighbours": 4, "spins": "opposed", "J_meV": -1.47}]}, "structure": {"cell": {"a": 4.821, "b": 8.432, "c": 7.878, "beta": 122.42}, "sites": [["Cu", "2a", 0, 0, 0], ["Ni", "2d", 0.5, 0, 0.5], ["S", "4e", 0.1924, 0.1819, 0.7276], ["O", "4e", 0.1218, 0.6371, 0.951], ["O", "4e", 0.1906, 0.1385, 0.2446], ["O", "4e", 0.244, 0.1194, 0.9167], ["O", "4e", 0.4705, 0.1328, 0.7118]], "relaxed_in": "r²SCAN+U (U = 3 eV on Cu and 2.4 eV on Ni)", "starting_structure": "a guess, made by putting other elements into another crystal's structure, and relaxing or resizing it with learned potentials"}, "ground_state": {"method": "r²SCAN+U", "program": "dft", "energy_above_hull_meV_per_atom": 0, "magnetic_order": "antiferromagnetic"}, "notes_on_the_results": {"notes": ["They are fitted to E = −Σ J e·e over pairs of unit vectors, so a positive J favours parallel spins. There are 12 couplings, out to 6.7 Å, which take in those of longer bonds. Of the couplings, 4 are too small to tell from none, and taken as none. The fit has no separate term for one bond within that reach, at 6.10 Å, so its coupling is either missing or taken in by others. The fit misses the energies by 0.01 meV per spin, where those energies span 11 meV per spin.", "All of one atom's couplings add up to: Cu +11.6, Ni +9.40 meV. In such a sum each counts as positive where it favours this order. In the model, parallel spins lie 11 meV per spin above this order, with the structure held.", "In the model this order is stable against every small turn, so no spiral, canting or other order lies lower.", "With the same couplings, quantum spins that all had one S would have mean-field and Curie–Weiss temperatures (S + 1)/S times as large as these classical ones. But the model's moments differ in size, and if the real spins do too, no such factor holds."]}, "run_times": {"this_property": ["r²SCAN+U single point, 18 runs (spin-polarised): from 14 s (24 atoms, 36 k-points) to 43 s (48 atoms, 24 k-points) on 16 vCPUs (AMD EPYC), summing to 7.9 min.", "r²SCAN+U single point, 2 runs (24 atoms, 36 k-points, spin-polarised): 28 to 30 s each on 4 vCPUs (AMD EPYC).", "UppASD, classical Heisenberg Monte Carlo temperature scan with the model's ground state and spin waves (4 spins and 30 couplings per cell, supercells of some thousands of spins): 28 s on 16 vCPUs (AMD EPYC).", "Together these used 2.3 vCPU-hours."]}}